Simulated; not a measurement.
{"formula": "MnCo3Al2", "space_group": "P-3m1", "property": "surface energy and work function", "of": {"face": "(1 0 -1 1)", "terminations": ["half a plane of Co, with 3 Al at 0.82 Å beneath it as cut", "half a plane of Co, with Mn2Al at 0.82 Å beneath it as cut"]}, "method": {"name": "r²SCAN on a slab", "program": "dft", "known_error": "In our r²SCAN tests on four faces of Fe and Ni, work functions were 0.25 to 1.0 eV too low, and Fe's mean surface energy matched measurement; other magnets' are untested."}, "notes": ["The surface stress is rough: in our test on one face of a metal, it went from 0.8 to 1.9 N/m with the mesh and the thickness.", "The moments are sizes, for each element's outermost atoms, however deep those lie. Each is within a sphere whose radius is about 0.4 of its atom's shortest bond, so a change in that bond at the face changes the value by that alone.", "The cut leaves half of one plane on each side, and a face that ends in a whole plane can have very different values.", "The slab's two sides differ, so its energy and stress are their means, and any pair of numbers is in the order of the terminations.", "The slab is bare and stoichiometric. A learned potential (PET-OMat) chose its cut and starting positions, from which r²SCAN relaxed it, with its middle held. A reconstruction may have been missed, and no other thickness was tried.", "The remaining notes are on the crystal's structure and ground state.", "r²SCAN puts the magnetic metals Cr, Fe and Co too low in energy beside many of their compounds, so one that has been made can seem unstable, most of all where that element is among its competing phases.", "r²SCAN can give a metal moments that are too large, or that the real one lacks, and can choose the wrong order."], "caution": "Some of these results are doubtful; see the notes after them.", "structure": {"cell": {"a": 4.008, "c": 9.849}, "sites": [["Mn", "2d", "1/3", "2/3", 0.1644], ["Co", "2c", 0, 0, 0.2531], ["Co", "2d", "1/3", "2/3", 0.4178], ["Co", "2d", "1/3", "2/3", 0.9161], ["Al", "1a", 0, 0, 0], ["Al", "1b", 0, 0, 0.5], ["Al", "2d", "1/3", "2/3", 0.6702]], "relaxed_in": "r²SCAN", "starting_structure": "a guess, made by putting other elements into another crystal's structure, and relaxing or resizing it with learned potentials", "slab": {"atoms": 96, "thickness_A": 13.1, "surface_cell": {"a": 4.01, "b": 20.88, "gamma": 90.0}}}, "values": {"mean_surface_energy_J_per_m2": 2.68, "work_function_eV": [4.35, 4.17], "mean_tensile_surface_stress_averaged_over_directions_N_per_m": 1.0, "outer_atoms_move_out_from_slab_middle_A": [{"Co": -0.21}, {"Co": {"least": -0.18, "greatest": -0.08}}], "moment_within_spheres_of_topmost_atoms_μB": [{"Co": 1.84, "Mn": 3.13}, {"Co": 1.8, "Mn": {"least": 3.5, "greatest": 3.86}}], "their_moment_within_spheres_in_the_crystal_μB": [{"Co": {"least": 0.34, "greatest": 1.01}, "Mn": 3.07}, {"Co": {"least": 0.34, "greatest": 1.01}, "Mn": 3.07}]}, "ground_state": {"method": "r²SCAN", "program": "dft", "energy_above_hull_meV_per_atom": 6, "magnetic_order": "antiferromagnetic"}, "notes_on_the_results": {"notes": ["The slab was started in the crystal's magnetic order, and no other was tried, but the spins of some Co atoms near a face turned over.", "The cut breaks 28.7 Co–Al (2.42 to 2.49 Å), 21.5 Co–Co (2.82 to 2.85 Å), 14.3 Mn–Al (2.82 to 2.83 Å), 14.3 Mn–Co (2.45 to 2.50 Å) and 7.2 Al–Al (2.86 Å) bonds per nm², for the two new faces together.", "Another cut of this face gives 2.76 J/m², as the mean of its two sides.", "Another cut of this face gives 2.78 J/m²."]}, "run_times": {"this_property": ["The learned potential PET-OMat, first guess at the structure, which DFT may not use (24 atoms): 8 s on 4 vCPUs (AMD EPYC).", "The learned potential PET-OMat, screening and relaxations of candidate slabs, 3 runs (at most 96 atoms): from 47 s (1 face) to 2.1 min (6 faces) on 16 vCPUs (AMD EPYC), summing to 4.0 min.", "r²SCAN relaxation in a fixed cell, 6 runs (spin-polarised, cell with vacuum): from 65 s (24 atoms, 81 k-points, 7 steps) to 25 min (96 atoms, 18 k-points, 7 steps) on 16 vCPUs, summing to 59 min.", "r²SCAN single point, 10 runs (spin-polarised): from 50 s (24 atoms, 784 k-points) to 21 min (96 atoms, 42 k-points, cell with vacuum) on 16 vCPUs (Intel Xeon), summing to 73 min.", "Together these used 36 vCPU-hours.", "These runs were for 6 cuts of its faces together."]}}